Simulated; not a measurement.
{"formula": "Ca2MgSi2O7", "space_group": "P-42_1m", "property": "relaxed structure and ground state", "method": {"name": "rVV10", "program": "VASP 6.6.1", "in_general": "The crystal is relaxed with density functional theory in VASP, a plane-wave PAW code, using rVV10, a nonlocal van der Waals functional, with spin. DFT starts from a learned potential's guess (PET-MAD or PET-OMat) where that lies near the starting structure, and from the starting structure too where the guess goes far. A few collinear magnetic orders are tried wherever a moment survives, and the relaxation keeps the starting symmetry unless such an order lowers it. All this is at 0 K, for perfectly ordered crystals, without zero-point energy, spin–orbit coupling or a Hubbard U. VASP gives the energies, forces and stresses, and our own optimiser moves the atoms and the cell, with the stress corrected for the finite cutoff."}, "values": {"volume_Å3_per_atom": 12.98, "density_g_per_cm3": 2.91, "formation_energy_eV_per_atom": -3.127, "band_gap_eV": 4.29, "least_direct_gap_eV": 4.73, "magnetic_order": "none"}, "structure": {"cell": {"a": 7.876, "c": 5.022}, "sites": [["Ca", "4e", 0.1683, 0.6683, 0.4965], ["Mg", "2a", 0, 0, 0], ["Si", "4e", 0.3586, 0.8586, 0.0685], ["O", "2c", 0, 0.5, 0.8119], ["O", "4e", 0.358, 0.858, 0.7463], ["O", "8f", 0.0821, 0.1839, 0.7795]], "relaxed_in": "rVV10", "starting_structure": "a calculated one from the Materials Project", "before_relaxation": {"space_group": "P-42_1m", "cell": {"a": 7.908, "c": 5.053}, "sites": [["Ca", "4e", 0.1699, 0.6699, 0.4973], ["Mg", "2a", 0, 0, 0], ["Si", "4e", 0.3591, 0.8591, 0.0693], ["O", "2c", 0, 0.5, 0.8135], ["O", "4e", 0.3573, 0.8573, 0.7495], ["O", "8f", 0.082, 0.1848, 0.7809]]}}, "notes_on_the_results": {"notes": ["Relaxed Ca₂MgSi₂O₇: space group P-42_1m, 24 atoms in the primitive cell, 12.98 Å³ per atom, 2.91 g/cm³", "Neighbours: Ca has 8 O at 2.41 to 2.74 Å. Mg has 4 O at 1.93 Å [MgO₄ tetrahedron]. Si has 4 O (1 at 1.62, 2 at 1.64 and 1 at 1.69 Å) [SiO₄ tetrahedron, angles 102 to 118°]. O1 has 2 Si at 1.69 Å (138° apart) and 2 Ca at 2.45 Å. O2 has 1 Si at 1.62 Å and 3 Ca (1 at 2.46 and 2 at 2.74 Å). O3 has 1 Si at 1.64 Å, 1 Mg at 1.93 Å and 2 Ca at 2.41 and 2.69 Å. The shortest Ca–Si distance is 3.02 Å, Mg–Si 3.06 Å, Si–Si 3.15 Å, Ca–Ca 3.75 Å and Ca–Mg 3.85 Å.", "Formation energy: −3.127 eV per atom, from fcc Ca (space group Fm-3m), hcp Mg (space group P6_3/mmc), Si (space group Fd-3m) and O₂ molecules.", "Magnetism: no moments survive from a start with parallel spins.", "Band gap (rVV10): 4.29 eV, indirect, from Z to Γ. The least direct gap is 4.73 eV, at Γ."]}, "run_times": {"this_calculation": ["The learned potential PET-MAD, first guess at the structure, which DFT may not use (24 atoms): 12 s on 4 vCPUs (Intel Xeon).", "VASP, rVV10 single point, 2 runs (24 atoms): 58 s (16 k-points, spin-polarised, light settings) and 1.8 min (72 k-points) on 32 vCPUs.", "The learned potential PET-OMat, finite-difference Hessian to precondition DFT's relaxation (24 atoms): 17 s on 4 vCPUs (Intel Xeon).", "VASP, rVV10 relaxation (24 atoms, 16 k-points, 3 steps): 2.1 min on 32 vCPUs (Intel Xeon).", "VASP, rVV10 single point with band energies (24 atoms, 45 k-points, bands at 51 k-points): 3.0 min on 32 vCPUs (Intel Xeon).", "Together these used 4.2 vCPU-hours."]}}